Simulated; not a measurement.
{"formula": "MoFeIr2", "space_group": "I4/mmm", "property": "Bader charges", "method": {"name": "r²SCAN, with Bader's analysis of the density", "program": "our DFT code", "known_error": "In our tests on over 100 crystals, our DFT code's and VASP's mean charges of an element differed by 0.01 e in the median, and by about 0.3 e at most, in perchlorates, where our DFT code's match a calculation with all the electrons."}, "notes": ["A Bader charge is not an oxidation state: in a salt it's usually smaller, and in an alloy it also counts how the atoms share the space.", "Our own script averages the atoms' charges, and gives any maximum of the density on a bond between two like atoms of a non-metal or metalloid to those atoms.", "Electrons between the atoms, as in an electride, count as an atom's unless the density has a maximum there.", "The values leave out spin–orbit coupling.", "The remaining notes are on the crystal's structure and ground state.", "r²SCAN puts the magnetic metals Cr, Fe and Co too low in energy beside many of their compounds, so one that has been made can seem unstable, most of all where that element is among its competing phases.", "r²SCAN can give a metal moments that are too large, or that the real one lacks, and can choose the wrong order."], "values": {"mean_charges_e": {"Mo": 1.02, "Fe": 0.57, "Ir": -0.8}, "mean_basin_volumes_Å3": {"Mo": 12.4, "Fe": 10.0, "Ir": 16.9}}, "structure": {"cell": {"a": 3.868, "c": 7.5}, "sites": [["Mo", "2a", 0, 0, 0], ["Fe", "2b", 0, 0, 0.5], ["Ir", "4d", 0, 0.5, 0.25]], "relaxed_in": "r²SCAN", "starting_structure": "a calculated one from the Alexandria database"}, "ground_state": {"method": "r²SCAN", "program": "our DFT code", "energy_above_hull_meV_per_atom": 57, "magnetic_order": "ferromagnetic"}, "run_times": {"this_property": ["Our DFT code, r²SCAN single point with Bader charges (4 atoms, 3,888 k-points, spin-polarised): 62 s on 4 vCPUs (AMD EPYC)."]}}